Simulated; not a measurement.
{"formula": "CsPbScF6", "space_group": "P312", "property": "refractive index and optical absorption", "method": {"name": "r²SCAN with spin–orbit coupling, by independent particles, with the shift that would give HSE06's gap without the coupling, and without excitons, local fields or phonons", "program": "dft", "known_error": "In our tests it missed 15 measured gaps of compounds of Tl, Pb or Bi by 0.4 eV on average, mostly too low, and eight refractive indices were 4% too high."}, "notes": ["Each transition is smeared by 0.1 eV, which limits how well an onset is placed.", "In our tests on five halides of Tl or Pb, HSE06's gap with the coupling was 0.4 to 1.0 eV narrower than the measured one.", "The remaining notes are on the crystal's structure and ground state.", "The gap of a halide in r²SCAN is typically 25 to 35% too narrow, by our tests.", "With spin–orbit coupling a gap in r²SCAN is usually too narrow, so it needn't be nearer the real one than the gap without."], "values": {"refractive_index_at_long_wavelengths": 1.52, "electronic_permittivity": 2.3, "refractive_index_at_589_nm": 1.54, "refractive_index_at_589_nm_by_polarisation": {"across c": 1.55, "along c": 1.51}, "birefringence_at_long_wavelengths": 0.037, "birefringence_at_589_nm": 0.038, "abbe_number": 42, "onset_of_direct_absorption_at_1_per_μm_eV": 5.87, "onset_above_band_gap_eV": 0.1, "onset_of_direct_absorption_at_10_per_μm_eV": 5.88, "direct_absorption_at_589_nm_per_μm": 0, "efficiency_of_an_ideal_solar_cell_0.5_μm_thick_by_direct_absorption_percent": 0.0}, "structure": {"cell": {"a": 6.177, "c": 6.043}, "sites": [["Cs", "1a", 0, 0, 0], ["Pb", "1d", "1/3", "2/3", 0.5], ["Sc", "1f", "2/3", "1/3", 0.5], ["F", "6l", 0.4079, 0.0499, 0.3119]], "relaxed_in": "r²SCAN", "starting_structure": "a calculated one from the Alexandria database"}, "ground_state": {"method": "r²SCAN", "program": "dft", "energy_above_hull_meV_per_atom": 63, "magnetic_order": "none"}, "notes_on_the_results": {"notes": ["Every transition is moved up by 0.91 eV, which without the coupling would make the least direct gap 6.43 eV, as in HSE06. The coupling narrows r²SCAN's least direct gap by 0.56 eV, to 4.96 eV, which the shift makes 5.87 eV. It narrows r²SCAN's band gap by 0.38 eV, and the same change turns the 6.15 eV in HSE06 into 5.77 eV.", "All polarisations reach 1 per μm together, at 5.87 eV.", "Up to 13 eV, the mean ε₂, smoothed by 0.1 eV, has 5 peaks, of which the lowest in energy and the most prominent are 2.0 at 6.1 eV, 2.5 at 7.5 eV, 3.0 at 9.3 eV and 2.3 at 12.1 eV.", "Without the coupling, by the same functional and shift, absorption would reach 1 per μm at 6.43 eV, which is 0.28 eV above its band gap of 6.15 eV; the spread between polarisations would be 0.48 eV; the index at 589 nm would be 1.52; the Abbe number would be 47.3; a film's efficiency would be 0.0%."]}, "run_times": {"this_property": ["HSE06 single point with band energies (9 atoms, 3×3×3 k-mesh, bands at 6 k-points): 27 s on 16 vCPUs (Intel Xeon).", "r²SCAN+SOC single point with band energies (9 atoms, 4×4×4 k-mesh, with a search for the band edges over many further k-points): 19 s on 16 vCPUs (Intel Xeon).", "r²SCAN+SOC single point with independent-particle optics (9 atoms, 5×5×5 k-mesh, 20×20×20 k-mesh for the optics, 168 bands): 12 min on 16 vCPUs (Intel Xeon).", "r²SCAN single point with independent-particle optics (9 atoms, 5×5×5 k-mesh, 20×20×20 k-mesh for the optics, 84 bands): 2.2 min on 16 vCPUs (Intel Xeon).", "r²SCAN single point with independent-particle optics (9 atoms, 96 k-points, 84 bands, k·p interpolation between the k-points): 44 s on 4 vCPUs (Intel Xeon).", "Together these used 4.0 vCPU-hours."]}}